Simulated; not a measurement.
{"series": "Ti(N(CH3)2)3(Cp)* → Ti(N(CH3)2)3* + (Cp)* (Cp is cyclopentadienyl, C5H5), on the clean faces of conductors", "what_changes": "the face", "about": "These values are gathered from the members' own records, and the series may have further members that aren't given here. A pair of members is compared in the methods that have both. The methods disagree on it if two put it in opposite orders, each by more than any stated margin, and it's otherwise too close to tell if one is within that margin. Signs are counted likewise. A percentage is null where the mean size is within the margin. Agreement between methods doesn't show that they're right.", "quantities": [{"quantity": "the reaction's energy, in eV", "methods_and_checks": ["Plane-wave PAW DFT. rev-vdW-DF2 made the structures and vibrations, from starts that learned potentials proposed, and r²SCAN+rVV10, optB88-vdW and RPBE are single points on those structures. optB88-vdW is close kin to rev-vdW-DF2, so their agreement shows little, and RPBE has no dispersion, so it binds large fragments too weakly. A star marks what is adsorbed. Each fragment is alone in its cell on a clean face, where a film that grows is crowded and rough. Energies are electronic, with no zero-point energy unless they say so. Against 9 binding energies of H, O and small molecules on Ru, Rh and Ir, derived from measurements, the mean absolute error was 0.33 eV (29% of the mean size) in rev-vdW-DF2, 0.49 (43%) in r²SCAN+rVV10, 0.33 (29%) in optB88-vdW and 0.29 (25%) in RPBE. In rev-vdW-DF2, all of them were too strong. RPBE's error is mostly that of NH₃ and two alkanes, which it binds too weakly or not at all. In rev-vdW-DF2, 7 differences between them of over 0.2 eV (0.61 on average) were 25% off, and 100% had the right sign. So rev-vdW-DF2 missed our pass mark (0.2 eV and 25%, with differences under 50% off and 85% right in sign). Trends between faces are barely tested. No measured case had a halogen, a precursor or a large ligand, or was on Mo or a compound. In all 26 whole reactions that were checked against tabulated enthalpies (of metal halides, carbonyls and RuO₄), all four methods put the way from the gaseous precursor to the film too far uphill, by a mean 1.6 to 1.9 eV a molecule (47% to 57% of the mean size). Their spread doesn't show this error, and how it's shared among the steps is unknown."], "members": [{"member": "Al₃Ti(110)", "note": "Ti(N(CH3)2)3(Cp)* is taken as it lands from the gas, with no full bond from its Ti to the slab. A form with one may be much lower, and may be the one in which it lands on another face.", "rev-vdW-DF2": -0.91, "r²SCAN+rVV10": -0.93, "optB88-vdW": -0.84, "RPBE": -0.68}, {"member": "C49-TiSi₂(021)", "note": "Ti(N(CH3)2)3(Cp)* is taken as it lands from the gas, with no full bond from its Ti to the slab. A form with one may be much lower, and may be the one in which it lands on another face.", "rev-vdW-DF2": -0.65, "r²SCAN+rVV10": -0.73, "optB88-vdW": -0.5, "RPBE": 0.01}, {"member": "C54-TiSi₂(111)", "note": "Ti(N(CH3)2)3(Cp)* is taken as it lands from the gas, with no full bond from its Ti to the slab. A form with one may be much lower, and may be the one in which it lands on another face. (Cp)* moves an atom of the slab by 1.39 Å, so it doesn't simply lie on the face as that was cut.", "rev-vdW-DF2": -0.25, "r²SCAN+rVV10": -0.19, "optB88-vdW": -0.25, "RPBE": 0.0}, {"member": "C54-TiSi₂(131)", "note": "Ti(N(CH3)2)3(Cp)* is taken as it lands from the gas, with no full bond from its Ti to the slab. A form with one may be much lower, and may be the one in which it lands on another face. Ti(N(CH3)2)3(Cp)* has a ring that lies on the slab, and holds its Ti by only one carbon, so it's well on the way to splitting.", "rev-vdW-DF2": -2.75, "r²SCAN+rVV10": -2.89, "optB88-vdW": -2.69, "RPBE": -2.58}, {"member": "TiN(100)", "note": "Ti(N(CH3)2)3(Cp)* is taken as it lands from the gas, with no full bond from its Ti to the slab. A form with one may be much lower, and may be the one in which it lands on another face.", "rev-vdW-DF2": -1.22, "r²SCAN+rVV10": -0.95, "optB88-vdW": -1.16, "RPBE": -1.41}, {"member": "TiSi(210)", "note": "Ti(N(CH3)2)3(Cp)* is taken as it lands from the gas, with no full bond from its Ti to the slab. A form with one may be much lower, and may be the one in which it lands on another face.", "rev-vdW-DF2": -1.64, "r²SCAN+rVV10": -1.59, "optB88-vdW": -1.54, "RPBE": -0.86}, {"member": "γ-TiAl(110)", "note": "Ti(N(CH3)2)3(Cp)* is taken as it lands from the gas, with no full bond from its Ti to the slab. A form with one may be much lower, and may be the one in which it lands on another face.", "rev-vdW-DF2": -0.98, "r²SCAN+rVV10": -1.02, "optB88-vdW": -0.92, "RPBE": -0.76}], "agreement": {"margin": 0.05, "all methods but RPBE": {"on_each_member's_sign": {"agree": 7, "disagree": 0}, "on_each_pair's_order": {"agree": 19, "disagree": 1, "too_close_to_tell": 1}}, "all methods": {"on_each_member's_sign": {"agree": 5, "disagree": 0, "too_close_to_tell": 2}, "on_each_pair's_order": {"agree": 17, "disagree": 2, "too_close_to_tell": 2}}, "r²SCAN+rVV10 against rev-vdW-DF2": {"on_each_member's_sign": {"agree": 7, "disagree": 0}, "on_each_pair's_order": {"agree": 19, "disagree": 1, "too_close_to_tell": 1}, "mean_difference": 0.0143, "mean_absolute_difference_as_percent_of_the_mean_size": 7.9, "mean_absolute_difference_in_changes_between_members_as_percent_of_their_mean_size": 16.3}, "optB88-vdW against rev-vdW-DF2": {"on_each_member's_sign": {"agree": 7, "disagree": 0}, "on_each_pair's_order": {"agree": 21, "disagree": 0}, "mean_difference": 0.0714, "mean_absolute_difference_as_percent_of_the_mean_size": 6.0, "mean_absolute_difference_in_changes_between_members_as_percent_of_their_mean_size": 5.5}, "RPBE against rev-vdW-DF2": {"on_each_member's_sign": {"agree": 5, "disagree": 0, "too_close_to_tell": 2}, "on_each_pair's_order": {"agree": 19, "disagree": 1, "too_close_to_tell": 1}, "mean_difference": 0.303, "mean_absolute_difference_as_percent_of_the_mean_size": 29.8, "mean_absolute_difference_in_changes_between_members_as_percent_of_their_mean_size": 40.0}}}, {"quantity": "the barrier, as the rise from the reactants to the highest of them, the top and the products, in eV", "methods_and_checks": ["Plane-wave PAW DFT. rev-vdW-DF2 made the structures and vibrations, from starts that learned potentials proposed, and r²SCAN+rVV10, optB88-vdW and RPBE are single points on those structures. optB88-vdW is close kin to rev-vdW-DF2, so their agreement shows little, and RPBE has no dispersion, so it binds large fragments too weakly. A star marks what is adsorbed. Each fragment is alone in its cell on a clean face, where a film that grows is crowded and rough. Energies are electronic, with no zero-point energy unless they say so. Against 15 barriers of small molecules on Ru, Rh, Ir and NiAl, derived from measurements (three are those of functionals that match molecular beams, one of them RPBE), the mean absolute error was 0.41 eV (46% of the mean size) in rev-vdW-DF2, 0.50 (55%) in r²SCAN+rVV10, 0.35 (39%) in optB88-vdW and 0.16 (18%) in RPBE. On average rev-vdW-DF2 put the 7 from the gas 0.56 eV (77%) too low, the 5 splittings on the surface 0.29 eV (31%) too low and the 3 recombinations 0.28 eV (22%) too high. In rev-vdW-DF2, 29 differences between them of over 0.2 eV (0.87 on average) were 58% off, and 86% had the right sign. So rev-vdW-DF2 missed our pass mark (0.2 eV and 25%, with differences under 50% off and 85% right in sign). RPBE met it. Trends between faces are barely tested. No measured case had a halogen, a precursor or a large ligand, or was on Mo or a silicide. In all 26 whole reactions that were checked against tabulated enthalpies (of metal halides, carbonyls and RuO₄), all four methods put the way from the gaseous precursor to the film too far uphill, by a mean 1.6 to 1.9 eV a molecule (47% to 57% of the mean size). Their spread doesn't show this error, and how it's shared among the steps is unknown."], "members": [{"member": "Al₃Ti(110)", "note": "Ti(N(CH3)2)3(Cp)* is taken as it lands from the gas, with no full bond from its Ti to the slab. A form with one may be much lower, and may be the one in which it lands on another face. ", "r²SCAN+rVV10": 1.23, "RPBE": 1.23}, {"member": "C49-TiSi₂(021)", "note": "On the lowest proposed path DFT couldn't converge this step's saddle, so the barrier is only an estimate, which may be too high or too low. Ti(N(CH3)2)3(Cp)* is taken as it lands from the gas, with no full bond from its Ti to the slab. A form with one may be much lower, and may be the one in which it lands on another face.", "rev-vdW-DF2": 0.83, "r²SCAN+rVV10": 0.86, "optB88-vdW": 0.89, "RPBE": 1.26}, {"member": "C54-TiSi₂(111)", "note": "Ti(N(CH3)2)3(Cp)* is taken as it lands from the gas, with no full bond from its Ti to the slab. A form with one may be much lower, and may be the one in which it lands on another face. (Cp)* moves an atom of the slab by 1.39 Å, so it doesn't simply lie on the face as that was cut. ", "rev-vdW-DF2": 1.17, "r²SCAN+rVV10": 1.27, "optB88-vdW": 1.17, "RPBE": 1.32}, {"member": "C54-TiSi₂(131)", "note": "Ti(N(CH3)2)3(Cp)* is taken as it lands from the gas, with no full bond from its Ti to the slab. A form with one may be much lower, and may be the one in which it lands on another face. Ti(N(CH3)2)3(Cp)* has a ring that lies on the slab, and holds its Ti by only one carbon, so it's well on the way to splitting.", "rev-vdW-DF2": 0.12, "r²SCAN+rVV10": 0.16, "optB88-vdW": 0.15, "RPBE": 0.13}, {"member": "TiN(100)", "note": "The saddle's mode hardly changes the reacting Ti–C distance, so it's mainly another motion, such as a turn, a slide or an approach to the slab. Ti(N(CH3)2)3(Cp)* is taken as it lands from the gas, with no full bond from its Ti to the slab. A form with one may be much lower, and may be the one in which it lands on another face.", "r²SCAN+rVV10": 0.87, "optB88-vdW": 0.65, "RPBE": 0.46}, {"member": "TiSi(210)", "note": "Ti(N(CH3)2)3(Cp)* is taken as it lands from the gas, with no full bond from its Ti to the slab. A form with one may be much lower, and may be the one in which it lands on another face.", "rev-vdW-DF2": 0.66, "r²SCAN+rVV10": 0.75, "optB88-vdW": 0.66, "RPBE": 1.24}, {"member": "γ-TiAl(110)", "note": "On the lowest proposed path DFT found no saddle, and its products relaxed straight back to the reactants. The path may rise further, so the barrier is a lower bound for it. Ti(N(CH3)2)3(Cp)* is taken as it lands from the gas, with no full bond from its Ti to the slab. A form with one may be much lower, and may be the one in which it lands on another face.", "rev-vdW-DF2": 0.65, "r²SCAN+rVV10": 0.67, "optB88-vdW": 0.64, "RPBE": 0.9}]}]}